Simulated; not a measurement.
{"formula": "Ba2EuO4", "space_group": "I4/mmm", "property": "magnetic ground state among collinear orders", "method": {"name": "r²SCAN", "program": "dft", "known_error": "On compounds whose moments are Eu's in our tests, it told rightly whether a magnet has a net moment or is an antiferromagnet in 40 of 65, gave a net moment to 25 of the 51 antiferromagnets, and gave moments to all 6 that have no magnetic order. Its competing phases and elements may have used any of our builds. Put on one zero, their energies agreed within 0.13 meV per atom in nine of ten, but about one magnetic run in fifty ended in another state."}, "notes": ["The moments are spins alone, and a site's is that within a sphere whose radius is about 0.4 of its atom's shortest bond.", "A label such as O1 counts that element's sites, in the structure's order.", "The polarisation is averaged over about 0.1 eV.", "Eu's filled 4f levels lie too high, and can add states of one spin at the Fermi level, so the polarisation may be far too large.", "r²SCAN puts Eu's filled 4f levels too high, which narrows the gap of a compound of divalent Eu or closes it, and its volume can be 5% too small. It also binds trivalent Eu too weakly, by about 0.6 eV for each Eu atom beyond its usual error, in our test against measurement.", "Without a U, r²SCAN can turn an insulating oxide or halide with moments into a metal.", "r²SCAN can choose the wrong magnetic order in a metal."], "caution": "Some of these results are doubtful; see the notes after them.", "structure": {"cell": {"a": 4.389, "c": 13.392}, "sites": [["Ba", "4e", 0, 0, 0.3548], ["Eu", "2a", 0, 0, 0], ["O", "4c", 0, 0.5, 0], ["O", "4e", 0, 0, 0.1658]], "relaxed_in": "r²SCAN", "starting_structure": "a calculated one from the Alexandria database"}, "values": {"magnetic_order": "ferromagnetic", "kind_of_order_is_decided_in_this_method": false, "net_moment_μB_per_formula_unit": 5.0, "magnetisation_T": 0.45, "site_moments_μB": {"Eu": 5.67, "O1": -0.24, "O2": -0.22}, "spin_polarisation_at_fermi_level_percent": 100, "whole_band_gap_of_the_insulating_spin_eV": 4.38, "list_of_orders": [{"order": "parallel spins", "energy_meV_per_magnetic_atom": 0}, {"order": "spins opposed in none of the Eu–Eu pairs at 4.39 Å and all at 7.38 Å", "energy_meV_per_magnetic_atom": 1.3}, {"order": "spins opposed in 1/4 of the Eu–Eu pairs at 4.39 Å and 1/4 at 7.38 Å", "energy_meV_per_magnetic_atom": 12.7}, {"order": "spins opposed in half of the Eu–Eu pairs at 4.39 Å and half at 7.38 Å", "energy_meV_per_magnetic_atom": 58}, {"order": "spins opposed in all of the Eu–Eu pairs at 4.39 Å and half at 7.38 Å", "energy_meV_per_magnetic_atom": 121}]}, "ground_state": {"method": "r²SCAN", "program": "dft", "energy_above_hull_meV_per_atom": 16}, "notes_on_the_results": {"notes": ["By their coarse meshes of k-points, the list's energies can be several meV off.", "Its Eu has a moment of about 6 μB, which marks it as trivalent, or nearly so. The real trivalent ion has no moment in its ground state, since its orbital moment, which is left out here, cancels its spin. r²SCAN also puts its one empty majority-spin 4f level at or just above the Fermi level, which closes any real gap or makes it far too narrow.", "The magnetic order is undecided, since the lowest states are too close to rank with confidence. One of them has opposed spins and no net moment, and the values are for another. The pairs that O bridges at over 140° are Eu–O–Eu at 4.39 Å (180°).", "This is the lowest state found from five collinear starts. The list's distances and energies, per Eu, are from rougher runs with fewer k-points, on the structure relaxed from parallel spins. With the full k-points, and relaxed only where that promised a gain, the best other state lies 1.3 meV per Eu higher.", "It is a half-metal, with its gap in the minority spin."]}}